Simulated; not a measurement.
{"formula": "C14H15N3O3", "space_group": "P-1", "property": "Bader charges", "method": {"name": "r²SCAN+rVV10, with Bader's analysis of the density", "program": "our DFT code", "known_error": "In our tests on over 100 crystals, our DFT code's and VASP's mean charges of an element differed by 0.01 e in the median, and by about 0.3 e at most, in perchlorates, where our DFT code's match a calculation with all the electrons."}, "notes": ["Sites are numbered by element in the order of the structure's list, and are given only where an element's atoms differ by 0.05 e or more.", "A Bader charge is not an oxidation state: in a salt it's usually smaller, and in an alloy it also counts how the atoms share the space.", "Our own script averages the atoms' charges, and gives any maximum of the density on a bond between two like atoms of a non-metal or metalloid to those atoms.", "The remaining notes are on the crystal's structure and ground state.", "In a crystal of molecules, the gap in r²SCAN+rVV10 was typically 35 to 45% narrower than by G₀W₀ in our tests."], "values": {"mean_charges_e": {"C": 0.26, "H": 0.21, "O": -1.24, "N": -1.02}, "charges_of_unlike_sites_e": {"C1": -0.02, "C2": -0.04, "C3": -0.04, "C4": 0.55, "C5": 0.57, "C6": -0.05, "C7": -0.01, "C8": -0.01, "C9": 0.0, "C10": -0.02, "C11": 0.66, "C12": 0.58, "C13": 1.49, "C14": -0.02, "H1": 0.04, "H2": 0.06, "H3": 0.62, "H4": 0.05, "H5": 0.06, "H6": 0.09, "H7": 0.08, "H8": 0.62, "H9": 0.07, "H10": 0.05, "H11": 0.06, "H12": 0.1, "H13": 0.52, "H14": 0.1, "H15": 0.64, "N1": -1.33, "N2": -0.84, "N3": -0.9}, "mean_basin_volumes_Å3": {"C": 9.8, "H": 5.0, "O": 17.4, "N": 13.0}}, "structure": {"cell": {"a": 8.645, "b": 8.735, "c": 8.847, "alpha": 80.19, "beta": 84.98, "gamma": 67.22}, "sites": [["C", "2i", 0.0501, 0.0935, 0.1988], ["C", "2i", 0.1123, 0.1144, 0.3293], ["C", "2i", 0.1385, 0.099, 0.0596], ["C", "2i", 0.1672, 0.5716, 0.0989], ["C", "2i", 0.1698, 0.6041, 0.3494], ["C", "2i", 0.2549, 0.1194, 0.6172], ["C", "2i", 0.2595, 0.1471, 0.3244], ["C", "2i", 0.2837, 0.1315, 0.0506], ["C", "2i", 0.3022, 0.6203, 0.0605], ["C", "2i", 0.3061, 0.6542, 0.3227], ["C", "2i", 0.3197, 0.172, 0.4636], ["C", "2i", 0.3432, 0.1607, 0.1802], ["C", "2i", 0.3634, 0.7026, 0.454], ["C", "2i", 0.3729, 0.6628, 0.1735], ["H", "2i", 0.0675, 0.9245, 0.7947], ["H", "2i", 0.0428, 0.1104, 0.4369], ["H", "2i", 0.1059, 0.4579, 0.7464], ["H", "2i", 0.0924, 0.0807, 0.9568], ["H", "2i", 0.1371, 0.2149, 0.6496], ["H", "2i", 0.1107, 0.5379, 0.0117], ["H", "2i", 0.1146, 0.5974, 0.4641], ["H", "2i", 0.2168, 0.5654, 0.6984], ["H", "2i", 0.2345, 0.004, 0.6161], ["H", "2i", 0.3454, 0.0954, 0.7051], ["H", "2i", 0.3521, 0.1391, 0.943], ["H", "2i", 0.3497, 0.6267, 0.9433], ["H", "2i", 0.4028, 0.3204, 0.6515], ["H", "2i", 0.4766, 0.7034, 0.1431], ["H", "2i", 0.4956, 0.2281, 0.2645], ["O", "2i", 0.2206, 0.4558, 0.7489], ["O", "2i", 0.2795, 0.7244, 0.5748], ["O", "2i", 0.4795, 0.2003, 0.1626], ["N", "2i", 0.1006, 0.5642, 0.241], ["N", "2i", 0.4338, 0.2364, 0.443], ["N", "2i", 0.4902, 0.2722, 0.5669]], "relaxed_in": "r²SCAN+rVV10", "starting_structure": "a measured one from the Crystallography Open Database"}, "ground_state": {"method": "r²SCAN+rVV10", "program": "our DFT code", "energy_above_hull_meV_per_atom": 205, "magnetic_order": "none"}, "notes_on_the_results": {"notes": ["The remaining notes are on the crystal's structure and ground state.", "Its volume ends 9% smaller than in the measured structure from which it began. The calculation leaves out thermal and zero-point expansion."]}, "run_times": {"this_property": ["Our DFT code, r²SCAN+rVV10 single point with Bader charges (70 atoms, 80 k-points): 45 s on 16 vCPUs (AMD EPYC)."]}}